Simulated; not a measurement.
{"formula": "Zn3WN4", "space_group": "I-42m", "property": "lattice thermal conductivity", "of": {"temperature_K": 300}, "method": {"name": "the phonons' Boltzmann equation with three-phonon, four-phonon and isotope scattering, and wave-like tunnelling between branches, on forces from r²SCAN", "program": "The DFT code, phono3py 4.13 and FourPhonon 1.3, with our own scripts for the force constants", "known_error": "In our test of r²SCAN near 300 K on 44 crystals that are bonded in three dimensions, it lay typically 13% above single crystals' measured values and 50% above polycrystals', and one in ten was off by a factor of 2."}, "notes": ["The crystal is taken as perfectly ordered, and any mixing of its elements on one kind of site, as in a solid solution, would usually lower the conductivity, and greatly if their masses differ widely.", "The conductivity is a mean over directions, for the perfect lattice as it is at 0 K, whether or not that survives to this temperature.", "The force constants were fitted to the forces in 140 randomly displaced supercells, with Born charges found by perturbation theory with r²SCAN.", "The strongest bonds set the cubic forces' share, which says little of a loosely held atom.", "The carriers' medians are weighted by the heat that each mode carries, and that of the free path needn't be the product of the other two. These medians follow whichever modes still carry the heat, so more scattering can raise them.", "Branches are counted from the lowest at each wavevector.", "The phonons' mesh has 1,210 wavevectors, and a listed mode's share of the heat is that of all its equivalent wavevectors together. The modes nearest Γ also stand for the longer waves that the mesh misses, so their shares, and those of the lowest frequencies, depend on the mesh.", "The grains' walls are taken to scatter every phonon. The values by axis within one grain have the bulk crystal's tunnelling.", "An element's sites are numbered in the order in which the structure lists them.", "Wavevectors q are in the reciprocal axes of the conventional cell.", "The values leave out spin–orbit coupling.", "The remaining notes are on the crystal's structure and ground state.", "The gap in r²SCAN is typically 20 to 30% too narrow, by our tests."], "caution": "The crystal's structure or ground state is in some doubt; see the notes after the results.", "structure": {"cell": {"a": 4.615, "c": 9.114}, "sites": [["Zn", "2a", 0, 0, 0], ["Zn", "4d", 0, 0.5, 0.25], ["W", "2b", 0, 0, 0.5], ["N", "8i", 0.2341, 0.2341, 0.3813]], "relaxed_in": "r²SCAN", "starting_structure": "a calculated one from the Alexandria database"}, "values": {"conductivity_W_per_m_K": 43, "conductivity_by_axis_W_per_m_K": {"a": 42, "b": 42, "c": 44}, "isotopically_pure_conductivity_W_per_m_K": 48, "conductivity_in_100_nm_grains_W_per_m_K": 17, "conductivity_by_axis_within_one_100_nm_grain_W_per_m_K": {"a": 17, "b": 17, "c": 15}, "frequency_below_which_heat_is_carried_in_100_nm_grains_cm-1": {"50%": 102, "90%": 168}, "percent_of_heat_by_the_lowest_three_branches_in_100_nm_grains": 62, "lattice_thermal_diffusivity_mm2_per_s": 17, "isochoric_heat_capacity_MJ_per_m3_K": 2.57, "heat_carriers": {"median_free_path_nm": 180, "median_speed_km_per_s": 2.9, "median_lifetime_ps": 47, "percent_of_heat_capacity_that_carries_half_the_heat": 1.3}, "frequency_below_which_heat_is_carried_cm-1": {"50%": 68, "90%": 147}, "percent_of_heat_by_frequency_cm-1": {"0 to 20": 2, "20 to 40": 24, "40 to 60": 18, "60 to 80": 14, "80 to 100": 15, "100 to 120": 9, "120 to 140": 6, "140 to 160": 6, "160 to 180": 3, "over 180": 3}, "percent_of_heat_by_branch": {"1": 28, "2": 30, "3": 24, "4": 2, "5": 2, "6": 3, "7 to 24": 11}, "modes_that_carry_the_most_heat": [{"branch": 2, "at": "q = (1/11, 0, 0)", "equivalent_wavevectors": 4, "frequency_cm-1": 22, "speed_km_per_s": 3.4, "lifetime_ps": 660, "percent_of_heat": 4.4}, {"branch": 3, "at": "q = (1/11, 0, 0)", "equivalent_wavevectors": 4, "frequency_cm-1": 36, "speed_km_per_s": 5.4, "lifetime_ps": 220, "percent_of_heat": 3.8}, {"branch": 3, "at": "q = (1/11, 0, 1/5)", "equivalent_wavevectors": 8, "frequency_cm-1": 57, "speed_km_per_s": 5.6, "lifetime_ps": 98, "percent_of_heat": 3.3}, {"branch": 2, "at": "q = (0, 0, 1/5)", "equivalent_wavevectors": 2, "frequency_cm-1": 24, "speed_km_per_s": 3.3, "lifetime_ps": 660, "percent_of_heat": 2.4}, {"branch": 1, "at": "q = (0, 0, 1/5)", "equivalent_wavevectors": 2, "frequency_cm-1": 24, "speed_km_per_s": 3.3, "lifetime_ps": 660, "percent_of_heat": 2.4}, {"branch": 3, "at": "q = (0, 0, 1/5)", "equivalent_wavevectors": 2, "frequency_cm-1": 40, "speed_km_per_s": 5.4, "lifetime_ps": 230, "percent_of_heat": 2.2}, {"branch": 2, "at": "q = (2/11, 1/11, 1/5)", "equivalent_wavevectors": 16, "frequency_cm-1": 48, "speed_km_per_s": 2.9, "lifetime_ps": 140, "percent_of_heat": 1.8}, {"branch": 1, "at": "q = (1/11, 0, 0)", "equivalent_wavevectors": 4, "frequency_cm-1": 19, "speed_km_per_s": 3.0, "lifetime_ps": 340, "percent_of_heat": 1.8}], "heat_capacity_weighted_anharmonic_linewidth_percent_of_frequency": 0.55, "cubic_forces_at_classical_thermal_displacements_percent_of_harmonic": 16, "four_phonon_percent_of_heat_carrying_phonons_scattering": 9, "tunnelling_percent_of_conductivity": 0}, "ground_state": {"method": "r²SCAN", "program": "dft", "energy_above_hull_meV_per_atom": 11, "magnetic_order": "none"}, "notes_on_the_results": {"notes": ["The conductivity would be 10% higher without four-phonon scattering, and unchanged in the relaxation-time approximation.", "Our own correction for the longest sound waves, which phono3py's mesh samples poorly, gives 12% of the conductivity.", "By the fitted force constants, the lowest optical mode at Γ is 146 cm⁻¹, moving the atoms mostly perpendicular to c, with 86% of its kinetic energy on Zn (55% on Zn2 and 31% on Zn1); and the lowest mode of the waves that double the cell, at q = (1/2, 0, 1/2), is 93 cm⁻¹, with 53% of its kinetic energy on W and 38% on Zn (35% on Zn2).", "A separate calculation of its harmonic spectrum, by frozen waves, found no imaginary mode at its own wavevectors.", "The remaining notes are on the crystal's structure and ground state.", "The crystal lies 11 meV per atom above another structure of this formula, one from the Materials Project in space group Pmn2_1."]}, "run_times": {"this_property": ["Drawing of randomly displaced supercells: 1 s on 4 vCPUs (Intel Xeon).", "r²SCAN single point, 142 runs: from 8 s (24 atoms, 12 k-points) to 25 s (40 atoms, 12 k-points) on 4 vCPUs (AMD EPYC), summing to 36 min.", "r²SCAN single point, 2 runs (40 atoms, 16 k-points): 13 s each on 16 vCPUs (AMD EPYC).", "r²SCAN DFPT permittivity and Born charges with their ground state (8 atoms, 147 k-points, further k-points of its own for the field's response): 14 s on 4 vCPUs (AMD EPYC).", "phono3py and FourPhonon, phonon Boltzmann transport with three-phonon scattering and randomly sampled four-phonon processes, after a fit of force constants to given forces (8 atoms, 1,210 three-phonon q-points): 3.0 min on 16 vCPUs (AMD EPYC).", "Together these used 3.3 vCPU-hours."]}}